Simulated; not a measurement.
{"formula": "Rb2InMoF6", "space_group": "Fm-3m", "property": "refractive index and optical absorption", "method": {"name": "r²SCAN+U by independent particles, moved to HSE06's gap, without excitons, local fields, phonons or spin–orbit coupling", "program": "dft", "known_error": "We have no test on magnets, and in our tests on 54 other crystals with direct gaps over 1.2 eV, it missed the refractive index measured below the gap by 3% on average."}, "notes": ["In a magnet one shift for all transitions is crude, and those within an ion's own shell, which colour many such crystals, are missing. Its magnetic order, with its orbitals, has less symmetry than the given structure, and so adds to any difference between polarisations. Domains, or warmth, would average that part out.", "Spin–orbit coupling, which is left out, may change the gap and this spectrum.", "The onsets share the error of HSE06's gap. In our one test on a magnet of a 4d or 5d metal HSE06's gap was about 2 eV wider than the measured one, and in 44 magnetic insulators of 3d metals it missed by 0.7 eV on average.", "The remaining notes are on the crystal's structure and ground state.", "The gap in r²SCAN+U may be too narrow, but a U on Mo or W can also open a gap in a crystal that is really a metal.", "r²SCAN+U can choose the wrong magnetic order, or give one to a crystal that really has none."], "caution": "Some of these results are doubtful; see the notes after them.", "structure": {"cell": {"a": 9.225}, "sites": [["Rb", "8c", 0.25, 0.25, 0.25], ["In", "4a", 0, 0, 0], ["Mo", "4b", 0.5, 0.5, 0.5], ["F", "24e", 0.2764, 0, 0]], "relaxed_in": "r²SCAN+U (U = 2.7 eV on Mo)", "starting_structure": "a calculated one from the Alexandria database"}, "values": {"refractive_index_at_long_wavelengths": 1.69, "electronic_permittivity": 2.86, "refractive_index_at_589_nm": 1.75, "abbe_number": 15, "onset_of_direct_absorption_at_1_per_μm_eV": 4.19, "onset_above_band_gap_eV": 0.02, "onset_of_direct_absorption_at_10_per_μm_eV": 4.28, "direct_absorption_at_589_nm_per_μm": 0, "efficiency_of_an_ideal_solar_cell_0.5_μm_thick_by_direct_absorption_percent": 0.0}, "ground_state": {"method": "r²SCAN+U", "program": "dft", "energy_above_hull_meV_per_atom": 78, "magnetic_order": "antiferromagnetic"}, "notes_on_the_results": {"notes": ["Every transition is moved up by 0.15 eV, which makes the least direct gap 4.19 eV, as in HSE06. The band gap in HSE06 is 4.16 eV, and without phonons nothing is absorbed between the two.", "The transition across r²SCAN+U's least direct gap is allowed: its Kane energy 2|p|²/m is 1.75 eV, as a mean over polarisations.", "Up to 11 eV, the mean ε₂, smoothed by 0.1 eV, has peaks of 5.4 at 4.7 eV and 2.7 at 9.2 eV.", "The order of its spins splits polarisations that the given structure makes alike, so the spread of the onsets is unsure, and the birefringence may owe something to that order.", "The remaining notes are on the crystal's structure and ground state.", "The lowest calculated mixture of competing phases rests on the fitted energy of Mo, with which that metal's compounds are usually off by 0.1 eV for each of its atoms, and seldom by over 0.3. Alloys and other metal-rich compounds of Mo are left out in r²SCAN+U, and one of them might lower the mixture."]}, "run_times": {"this_property": ["HSE06 single point with band energies (20 atoms, 16 k-points, bands at 5 k-points, spin-polarised): 35 s on 16 vCPUs (Intel Xeon).", "PBEsol+U single point (20 atoms, 16 k-points, spin-polarised): 10 s on 4 vCPUs (Intel Xeon).", "HSE06 single point (20 atoms, 16 k-points, spin-polarised): 24 s on 16 vCPUs (Intel Xeon).", "r²SCAN+U single point with independent-particle optics (20 atoms, 108 k-points, 173 bands, k·p interpolation between the k-points, spin-polarised): 1.8 min on 16 vCPUs (Intel Xeon).", "r²SCAN+U single point with independent-particle optics (20 atoms, 108 k-points, 1 k-point for the optics, 51 empty bands, spin-polarised): 21 s on 16 vCPUs (Intel Xeon).", "Together these used 51 vCPU-minutes."]}}